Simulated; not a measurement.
{"formula": "BiOI", "space_group": "P4/nmm", "property": "the optical frequencies, with the atoms that move in each", "method": {"name": "lattice dynamics at Γ, starting from the crystal as relaxed in LDA", "program": "our DFT code", "run_in": "LDA", "as_run": ["Our DFT code calculated the vibrations at Γ by perturbation theory in LDA, for the relaxed crystal."], "in_general": "The harmonic frequencies at the zone centre of the primitive cell are calculated in the ground state's own method and magnetic order, for a metal or an insulator. They leave out the longitudinal shift, anharmonicity and the rest of the zone, so they can't show that a crystal is stable. Against 15 or more crystals' measurements, r²SCAN's and HSE06's highest frequency was typically 2 or 3% off, more if soft. Our DFT code gives the force constants, or VASP the forces on displaced atoms, from which our own scripts take them. The scripts impose the crystal's symmetry and the acoustic sum rule, and find the modes."}, "notes": ["Our DFT code calculated the vibrations at Γ by perturbation theory in LDA, for the relaxed crystal."], "structure": {"origin_choice": 2, "cell": {"a": 3.945, "c": 9.001}, "sites": [["Bi", "2c", 0.25, 0.25, 0.1353], ["O", "2a", 0.75, 0.25, 0], ["I", "2c", 0.25, 0.25, 0.6647]], "relaxed_in": "LDA", "starting_structure": "a measured one from the Crystallography Open Database"}, "values": {"lowest_optical_vibration_at_Γ_in_cm⁻¹": 58, "highest_vibration_at_Γ_without_the_longitudinal_shift_in_cm⁻¹": 440}, "notes_on_the_results": {"notes": ["Optical vibrations at Γ in cm⁻¹, each with the element that has the largest share of its kinetic energy: 58 (×2, 62% I), 64 (×2, 93% I), 72 (×2, 93% Bi), 88 (93% I), 95 (64% I), 155 (93% Bi), 265 (×2, 95% O), 365 (100% O), 408 (×2, 100% O), 440 (95% O). In a polar crystal these are the transverse frequencies.", "Each element's frequency in cm⁻¹, if one of its atoms moved in every primitive cell, all in step, with the other atoms held, as a root mean square over sites and directions: Bi 94, O 361 and I 71. That leaves out the forces between an atom and its own copies, the nearest 3.9 Å away, so an atom that moved alone could be far faster. The root mean square of all the frequencies at Γ, with the three acoustic ones as zero, is 219 cm⁻¹."]}, "run_times": {"this_calculation": ["Our DFT code, LDA DFPT Γ-point phonons with their ground state (6 atoms, 100 k-points): 43 s on 4 vCPUs (Intel Xeon)."]}}